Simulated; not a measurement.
{"title": "The resistivity that dilute Ga adds to Ag", "method": "Plane-wave PAW DFT in our DFT code, at 570 eV with a Fermi–Dirac smearing of 0.1 eV. In a small cell of 64 sites, r²SCAN relaxed each defect from one or more shaken starts with no symmetry, and the lowest end was searched for lower electronic and magnetic states in each functional but LAK, which is run without spin, and only where r²SCAN finds no moment. A moment that gains under 0.01 eV is dropped. That form, and up to two within 0.2 eV of it, were then relaxed with their symmetry held in a large cell of 216 sites at the crystal's own lattice, which chose between them. The resistivity is that of a lone defect in the infinite metal, to all orders in the large cell's self-consistent potential (on 4×4×4 k-points), and is averaged over its equivalent sites and orientations. One at.% is one defect for each 100 of the crystal's atoms. PBEsol, RPBE and LAK take the same structure, scaled to their own volume of the crystal. It's the cold, dilute limit, with no phonons, clusters or Kondo effect, and with no spin–orbit coupling unless that is named.", "our tests": "In our r²SCAN tests on about ten symmetric defects in six good metals, a denser mesh or a smearing of 0.04 eV changed the resistivity by at most 2%, and a cell of half the size by at most 4% (or 5% for one very weak scatterer). On 28 impurities' places, about twice as many fresh starts of the same kinds found nothing lower by more than about 0.01 eV, but other kinds of start often did. The functionals' spread is no bound on the error. Where H, B, C, N, O, F, P, S, Cl or Ar stands for a host atom, it was also searched from farther off that site. That found a lower form or pair at about one site in five, as their records say. Other guests had that search only in a few roomy hosts. About 600 of the searched sites also had a wider search in VASP, which led to a still lower form or pair at about 4% of them, so some of the rest probably have one too.", "lab check": "This method passed its lab check on elemental metals. The main method differed from the measured residual resistivities of 67 solutes and vacancies, in 12 elemental metals, by 30% on average, where our limit for passing is 35%. The 6 vacancies were off by a factor of 1.6 on average (5 too high), and the 12 solutes in cobalt by a factor of 1.6 on average (11 too low). The worst was a magnetic solute, too low by a factor of 4.9 in r²SCAN, but within a quarter in three other functionals. The main method differed from 6 less certain values, among them Ru's only two, by a factor of 2.3 on average. We found no measurement for Rh, Ir or a compound.", "host": {"formula": "Ag", "structure": "fcc", "space group": "Fm-3m (225)", "a, b and c in r²SCAN, Å": [4.105, 4.105, 4.105]}, "defects": [{"defect": "Ga on the Ag site", "the added resistivity in the dilute limit, in µΩ·cm per at.%, as a mean over directions": {"r²SCAN": 2.52, "PBEsol": 2.22, "RPBE": 2.64, "LAK": 3.28}, "the methods' range, as % of their mean": 40, "that resistivity from the small cell, in r²SCAN": {"relaxed": 2.58, "with the host's atoms left on their sites": 2.53}, "the relaxed defect, in r²SCAN": {"nearest atoms' distances from it, Å (and those of their sites in the perfect crystal)": ["12 Ag at 2.89 (2.90)"], "largest move of a host atom, Å": 0.02, "swelling of the crystal at a fixed number of sites, Å³, from the stress": -1.5, "Bader charge, e": 0.25}, "search": {"starts": 1}}], "series": ["The resistivity of Ga in place of an atom in conductors for wiring", "The resistivity of foreign atoms on the Ag site of Ag"], "structures, in r²SCAN": {"crystal": {"primitive vectors, Å": [[0.0, 2.0523, 2.0523], [2.0523, 0.0, 2.0523], [2.0523, 2.0523, 0.0]], "atoms, Å": ["Ag 0 0 0"], "supercell, in primitive vectors": [[6, 0, 0], [0, 6, 0], [0, 0, 6]]}, "Ga on the Ag site": {"place in the crystal, Å": [0.0, 0.0, 0.0], "nearest atoms, from there": ["Ga 0 0 0", "Ag 2.042 2.042 0", "Ag -2.042 -2.042 0", "Ag 2.042 0 2.042", "Ag 0 -2.042 2.042", "Ag -2.042 0 -2.042", "Ag 0 2.042 -2.042", "Ag 0 2.042 2.042", "Ag -2.042 0 2.042", "Ag -2.042 2.042 0", "Ag 0 -2.042 -2.042", "Ag 2.042 0 -2.042", "Ag 2.042 -2.042 0", "Ag 0 0 4.118", "Ag 0 4.118 0", "Ag -4.118 0 0", "Ag 4.118 0 0", "Ag 0 -4.118 0", "Ag 0 0 -4.118"]}}, "run_times": ["r²SCAN relaxation of the perfect crystal in our DFT code (1 atoms): 7 s on 8 vCPUs (AMD EPYC).", "r²SCAN relaxations from several starts, without symmetry, in our DFT code (64 atoms): 459 s on 16 vCPUs (AMD EPYC).", "r²SCAN search for lower electronic states in our DFT code (64 atoms): 207 s on 16 vCPUs (AMD EPYC).", "PBEsol stresses of the perfect crystal, for its volume, in our DFT code (1 atoms): 8 s on 8 vCPUs (AMD EPYC).", "PBEsol search for lower electronic states in our DFT code (64 atoms): 110 s on 16 vCPUs (AMD EPYC).", "RPBE stresses of the perfect crystal, for its volume, in our DFT code (1 atoms): 8 s on 8 vCPUs (AMD EPYC).", "RPBE search for lower electronic states in our DFT code (64 atoms): 119 s on 16 vCPUs (AMD EPYC).", "r²SCAN relaxation in our DFT code (216 atoms): 112 s on 16 vCPUs (AMD EPYC).", "r²SCAN residual resistivity in our DFT code, in which at least one calculation stopped for want of memory: 294 s on 16 vCPUs (AMD EPYC).", "r²SCAN residual resistivity in our DFT code (216 atoms): 24 s on one H200.", "PBEsol residual resistivity in our DFT code, in which at least one calculation stopped for want of memory: 231 s on 16 vCPUs (AMD EPYC).", "PBEsol residual resistivity in our DFT code (216 atoms): 21 s on one H200.", "RPBE residual resistivity in our DFT code (216 atoms): 260 s on 16 vCPUs (AMD EPYC).", "LAK stresses of the perfect crystal, for its volume, in our DFT code (1 atoms): 7 s on 8 vCPUs (AMD EPYC).", "LAK residual resistivity in our DFT code, in which at least one calculation stopped for want of memory: 152 s on 16 vCPUs (AMD EPYC).", "LAK residual resistivity in our DFT code (216 atoms): 25 s on one H200.", "r²SCAN residual resistivity in our DFT code, 2 runs (64 atoms): 29 to 33 s each on 16 vCPUs (AMD EPYC).", "r²SCAN single point on the perfect supercell in our DFT code, 2 runs (64 to 216 atoms): 25 to 53 s each on 16 vCPUs (AMD EPYC, Intel Xeon).", "PBEsol single point on the perfect supercell in our DFT code (216 atoms): 50 s on 16 vCPUs (AMD EPYC).", "RPBE single point on the perfect supercell in our DFT code (216 atoms): 50 s on 16 vCPUs (AMD EPYC).", "r²SCAN stresses of the perfect crystal, for its volume, in our DFT code (1 atoms): 6 s on 8 vCPUs (AMD EPYC)."]}